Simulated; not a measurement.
{"formula": "MgCo3In2", "space_group": "P4/mmm", "property": "electric field gradients and quadrupole couplings", "method": {"name": "r²SCAN", "program": "dft", "known_error": "In our tests on 74 crystals, none a known magnet or with a U, 83 quadrupole couplings lay typically 10% from the measured ones, but small ones can be far off, and in four salts with nearly degenerate d orbitals Fe's Mössbauer splittings were mostly 1.6 to 3 times too large."}, "notes": ["The gradients are for atoms at rest. Vzz is the tensor's principal value of largest size. A coupling is the size of eQVzz/h, for the isotope's tabulated quadrupole moment Q (Stone, IAEA, INDC(NDS)-0833, 2021). A site's number counts its element's sites in the structure's order.", "Spin–orbit coupling is left out, which can move the gradients at and beside In. In our tests it moved some heavy elements' by next to nothing, and Bi's in Bi₂Se₃ by over half.", "The gradients are those of the magnetic state, whose order, uneven filling of the orbitals or slight distortion can give a site a gradient or an asymmetry that the structure's symmetry forbids. Where it makes a site's atoms differ, the largest is given. An NQR line leaves out the hyperfine field of that order, which would split it.", "The remaining notes are on the crystal's structure and ground state.", "r²SCAN puts the magnetic metals Cr, Fe and Co too low in energy beside many of their compounds, so one that has been made can seem unstable, most of all where that element is among its competing phases.", "r²SCAN can give a metal moments that are too large, or that the real one lacks, and can choose the wrong order."], "caution": "Some of these results are doubtful; see the notes after them.", "values": {"sites": {"Mg": {"Vzz_1e21_V_per_m2": 0.4, "asymmetry": 0.63, "isotope": "25Mg", "quadrupole_coupling_size_MHz": 1.91, "highest_NQR_line_MHz": 0.536}, "Co1": {"Vzz_1e21_V_per_m2": -1.47, "asymmetry": 0.91, "isotope": "59Co", "quadrupole_coupling_size_MHz": 15.0, "highest_NQR_line_MHz": 2.92}, "Co2": {"Vzz_1e21_V_per_m2": -1.56, "asymmetry": 0.63, "isotope": "59Co", "quadrupole_coupling_size_MHz": 15.8, "highest_NQR_line_MHz": 3.25}, "In": {"Vzz_1e21_V_per_m2": 1.46, "asymmetry": 0.84, "Vzz_axis": "at right angles to c", "isotope": "115In", "quadrupole_coupling_size_MHz": 27.3, "highest_NQR_line_MHz": 4.28}}}, "structure": {"cell": {"a": 3.154, "c": 9.191}, "sites": [["Mg", "1a", 0, 0, 0], ["Co", "1d", 0.5, 0.5, 0.5], ["Co", "2h", 0.5, 0.5, 0.1669], ["In", "2g", 0, 0, 0.3289]], "relaxed_in": "r²SCAN", "starting_structure": "a guess, made by putting other elements into a known structure and scaling its cell"}, "ground_state": {"method": "r²SCAN", "program": "dft", "energy_above_hull_meV_per_atom": 227, "magnetic_order": "antiferromagnetic"}, "notes_on_the_results": {"notes": ["By Löwdin's projections, In's p orbital along the axis of Vzz holds 0.83 electrons, and the two across it 0.90 each on average. These counts move charge from anions to cations, so they compare only between sites with like neighbours, and to about 0.03 electron. In our tests an imbalance of under 0.2 electron followed the gradient poorly.", "At Mg, Co1 and Co2, a coarser mesh of k-points may change the gradient by up to a quarter, or by 0.04 × 10²¹ V/m² where it is small.", "Where the asymmetry is near 1, Vzz's sign and axis say little.", "The remaining notes are on the crystal's structure and ground state.", "In its magnetic order, a distortion strains the crystal by up to 1.7%, which is averaged out in the structure that is given."]}, "run_times": {"this_property": ["r²SCAN single point with electric field gradients, 2 runs (12 atoms, spin-polarised): 31 s (480 k-points) and 60 s (1,080 k-points) on 16 vCPUs (AMD EPYC).", "r²SCAN single point (12 atoms, 486 k-points, spin-polarised): 43 s on 16 vCPUs (AMD EPYC).", "Together these used 36 vCPU-minutes."]}}